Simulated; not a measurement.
{"formula": "Mg2TiIn4", "space_group": "I4/mmm", "property": "electric field gradients and quadrupole couplings", "method": {"name": "r²SCAN", "program": "dft", "known_error": "In our tests on 74 crystals, 83 quadrupole couplings of various elements lay typically 10% from the measured ones, and within 25% four times in five, though small ones can be far off."}, "notes": ["The gradients are for atoms at rest. Vzz is the tensor's principal value of largest size. A coupling is the size of eQVzz/h, for the isotope's tabulated quadrupole moment Q (Stone, IAEA, INDC(NDS)-0833, 2021).", "Spin–orbit coupling is left out, which can move the gradients at and beside In. In our tests it moved some heavy elements' by next to nothing, and Bi's in Bi₂Se₃ by over half."], "caution": "Some of these results are doubtful; see the notes after them.", "values": {"sites": {"Mg": {"Vzz_1e21_V_per_m2": -1.37, "asymmetry": 0.32, "isotope": "25Mg", "quadrupole_coupling_size_MHz": 6.62, "highest_NQR_line_MHz": 1.95}, "Ti": {"Vzz_1e21_V_per_m2": 0.39, "asymmetry": 0.0, "isotope": "49Ti", "quadrupole_coupling_size_MHz": 2.33, "highest_NQR_line_MHz": 0.5}, "In": {"Vzz_1e21_V_per_m2": -14.0, "asymmetry": 0.74, "Vzz_axis": "towards a neighbouring Ti", "isotope": "115In", "quadrupole_coupling_size_MHz": 261, "highest_NQR_line_MHz": 41.5}}}, "structure": {"cell": {"a": 6.261, "c": 8.112}, "sites": [["Mg", "4c", 0, 0.5, 0], ["Ti", "2a", 0, 0, 0], ["In", "8f", 0.25, 0.25, 0.25]], "relaxed_in": "r²SCAN", "starting_structure": "a calculated one from the Alexandria database"}, "ground_state": {"method": "r²SCAN", "program": "dft", "energy_above_hull_meV_per_atom": 22, "magnetic_order": "none"}, "notes_on_the_results": {"notes": ["By Löwdin's projections, In's p orbital along the axis of Vzz holds 0.97 electrons, and the two across it 0.77 each on average. These counts move charge from anions to cations, so they compare only between sites with like neighbours, and to about 0.03 electron. In our tests an imbalance of under 0.2 electron followed the gradient poorly.", "At Mg and Ti, a coarser mesh of k-points may change the gradient by up to a quarter, or by 0.04 × 10²¹ V/m² where it is small."]}, "run_times": {"this_property": ["r²SCAN single point with electric field gradients (7 atoms, 14×14×14 k-mesh): 14 s on 16 vCPUs (AMD EPYC).", "r²SCAN single point with electric field gradients (7 atoms, 1,152 k-points): 19 s on 4 vCPUs (AMD EPYC).", "r²SCAN single point (7 atoms, 8×8×8 k-mesh): 13 s on 4 vCPUs (AMD EPYC).", "Together these used 5.9 vCPU-minutes."]}}